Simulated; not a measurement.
{"material": "amorphous SiO₂/largely crystalline HfO₂ with an oxide layer of 75% Sn and 25% Ag", "family": "dipole layers between amorphous silica and largely crystalline hafnia", "design": {"dopant": "Sn", "codopant": "Ag", "share": 25}, "added_cations_1e14_per_cm2": {"Ag": 1.81, "Sn": 5.44}, "method": "Learned potentials made this structure. NEP89 quenched the two films, and PET-MAD relaxed them, and then, with every mass set to 25 u, melted the middle of the stack at 5000 K, held it at 3200 K for 4.5 ps, cooled it to 1400 K in 9 ps and then to 100 K, and relaxed it. r²SCAN at 500 eV (PAW, Γ point, dipole correction) then relaxed it for up to 12 steps, towards 0.12 eV/Å. Atoms tagged 0 stayed where the potentials put them, and those tagged 2 moved as one body. The undoped stacks' and crystalline oxides' values were calculated beforehand in the DFT code, with the same PAW files. A threshold shift is the vacuum step of a blank, which is the same stack with a layer of HfO₂, less this stack's.", "check_against_measurements": "This method missed its check: for six elements, differences between mean shifts were 0.32 V off, where 0.25 was allowed and predicting no change gives 0.44. That supports a large change's direction, and not its size. The other quantities are unchecked. No measured shift was compared for Ag. No measured shift was compared for Sn.", "limits": "There is no silicon channel, gate metal or fixed charge, and the layer was put at the interface by hand. The potentials have no explicit long-range electrostatics. PET-MAD's energies favour large dipoles more than r²SCAN's do, so it probably exaggerates differences between layers. The slab's free faces can set its gap. The melt's height is fixed by an assumed volume for each oxide, which the added thickness mostly repeats.", "note": "This is one small glass. Its step scatters from glass to glass by 0.6 to 1.2 V, depending on the layer, so only the mean of many is a prediction. A state's shares are as the DFT code divides it among the atoms, and another division would give other shares.", "zero_of_the_shifts": "The blank only adds HfO₂ to HfO₂, which should shift nothing, yet its vacuum step lies 0.26 ± 0.05 V from that of the stack with no layer, for an unknown cause. So the zero of these shifts is unsure by about that much, and those from the blank were mostly more negative than the measured ones. This layer's mean shift is negative from the blank and positive from the stack with no layer, so the calculation doesn't show which way it moves a threshold.", "threshold_shift_of_all_cells_V": {"mean": -0.268, "standard_error": 0.071, "cells": 116, "mean_from_the_stack_with_no_layer": 0.018}, "r2SCAN": {"vacuum_step_hafnia_less_silica_eV": -0.75, "slab_gap_eV": 2.522, "highest_filled_state_shares": {"O": 0.51, "Si": 0.0, "Hf": 0.02, "Sn": 0.02, "Ag": 0.45}, "lowest_empty_state_shares": {"O": 0.56, "Si": 0.02, "Hf": 0.04, "Sn": 0.29, "Ag": 0.09}, "threshold_shift_V": -0.639, "largest_force_left_eV_per_angstrom": 0.101, "dopants": {"Ag": {"effective_coordination_number": 4.08, "oxygen_bond_angstrom": 2.413, "share_of_its_oxygens_on_Si": 0.29, "share_of_its_oxygens_on_Hf": 0.71}, "Sn": {"effective_coordination_number": 5.05, "oxygen_bond_angstrom": 2.042, "share_of_its_oxygens_on_Si": 0.12, "share_of_its_oxygens_on_Hf": 0.77}}, "Si_O_Si_bridges": 46, "oxygens_on_one_Si": 4, "O_O_bonds": 0}, "structure_from_the_learned_potentials": {"cell_angstrom": [10.5, 10.5, 29.0], "elements": "O O O Si O O Si Si O O O O O O Si O O Si Si O O O Si O O Si Si Si Si O O O Si Si O O O O O O O O O Si O Si O O O O O O Si Si Si O Si O Si O Si O O Si O Si Si O O O O O O O Hf O O O Hf O O O Hf O O O O Hf Hf Hf O Hf Hf Hf O Hf Hf O Hf O Hf Hf O O O Hf Hf O O O O O Hf O O O Hf O O O Hf Hf O Hf O Hf Hf O O O O O O O O O Hf O O O O O O O O O O Sn O Sn O Sn Ag Sn O O Sn O Sn O O Ag O O O", "tags": "001010111011001110000110000011110101011110001100110011000111111100001100212122211211121222112121112111212212211112122212222121111112221122221212111111111111111111111", "positions_angstrom": [[1.993, 1.491, 8.777], [4.124, 2.274, 7.38], [1.624, 8.174, 19.723], [9.264, 4.665, 5.856], [9.589, 0.09, 12.856], [5.684, 2.677, 5.348], [4.793, 9.668, 9.362], [3.659, 3.846, 11.147], [8.415, 0.604, 10.382], [8.797, 4.752, 7.41], [0.874, 9.032, 13.663], [0.965, 5.843, 9.735], [2.145, 7.383, 7.84], [10.11, 0.345, 8.532], [6.444, 5.099, 10.668], [1.327, 10.371, 11.405], [3.542, 3.542, 9.574], [0.971, 0.713, 7.769], [4.201, 2.12, 5.774], [4.209, 0.537, 5.412], [8.827, 8.846, 5.865], [4.687, 10.473, 13.022], [8.74, 10.144, 9.125], [0.707, 1.694, 6.487], [6.186, 9.282, 5.845], [2.077, 8.446, 6.607], [9.853, 7.606, 6.175], [4.667, 9.713, 6.233], [5.899, 10.47, 11.927], [2.701, 8.211, 12.011], [7.437, 4.224, 11.604], [6.642, 4.639, 9.109], [0.854, 7.152, 8.805], [8.91, 3.696, 11.183], [7.365, 2.613, 7.479], [4.95, 4.869, 11.25], [4.688, 10.034, 7.821], [3.287, 9.4, 9.818], [0.831, 6.601, 12.465], [0.898, 8.355, 9.909], [6.611, 8.984, 11.849], [10.065, 7.369, 7.801], [2.804, 2.816, 5.201], [7.881, 3.848, 8.397], [5.402, 0.283, 10.401], [8.574, 0.965, 11.949], [1.689, 9.894, 7.212], [1.978, 3.761, 7.478], [10.094, 4.682, 11.537], [8.426, 8.67, 9.841], [3.549, 8.567, 5.932], [7.71, 10.076, 7.868], [2.064, 9.075, 10.774], [0.968, 5.456, 11.333], [2.926, 2.761, 8.347], [8.186, 3.61, 5.182], [1.425, 3.113, 6.093], [5.765, 8.374, 9.458], [0.722, 10.463, 12.919], [1.589, 1.105, 13.663], [7.006, 8.156, 10.479], [9.227, 2.412, 12.07], [7.05, 0.953, 12.512], [1.717, 7.709, 13.24], [9.304, 6.249, 5.439], [7.235, 2.443, 5.857], [7.643, 9.903, 6.258], [7.726, 0.898, 5.566], [8.857, 3.357, 9.594], [2.31, 4.604, 11.636], [0.268, 4.088, 5.522], [0.856, 7.983, 5.624], [8.31, 4.789, 23.765], [6.862, 8.273, 19.934], [1.765, 3.036, 23.389], [4.118, 6.404, 18.28], [8.307, 1.29, 23.761], [0.294, 10.038, 22.004], [9.68, 8.287, 22.29], [4.148, 1.286, 20.182], [6.966, 1.264, 19.517], [0.292, 3.039, 22.002], [8.526, 10.203, 16.532], [9.728, 6.445, 18.256], [9.382, 4.835, 20.254], [3.017, 10.044, 21.806], [4.147, 8.296, 20.082], [1.766, 10.038, 23.391], [1.766, 6.536, 23.385], [7.017, 6.537, 23.393], [9.732, 4.407, 16.105], [2.93, 2.913, 19.674], [4.432, 8.289, 22.287], [2.878, 10.058, 19.652], [3.06, 8.289, 23.757], [5.77, 1.136, 17.98], [8.185, 6.514, 19.663], [9.735, 8.681, 16.4], [7.013, 3.037, 23.39], [9.365, 10.265, 18.328], [5.586, 4.816, 18.521], [0.253, 1.338, 18.49], [0.617, 1.288, 23.817], [1.858, 2.573, 17.795], [3.06, 4.787, 23.756], [9.68, 1.288, 22.29], [7.994, 9.922, 19.779], [5.869, 8.291, 23.818], [5.542, 3.036, 21.999], [4.592, 8.089, 16.465], [9.45, 1.374, 20.185], [7.144, 3.442, 17.874], [3.417, 6.467, 16.145], [3.019, 6.539, 21.801], [6.924, 9.663, 17.775], [5.545, 6.539, 22.003], [4.427, 1.287, 22.29], [0.619, 4.79, 23.815], [4.838, 4.749, 16.481], [8.268, 10.038, 21.806], [7.015, 10.038, 23.39], [9.678, 4.788, 22.29], [8.31, 8.288, 23.763], [5.417, 8.19, 18.37], [0.619, 8.285, 23.816], [8.287, 3.187, 19.714], [0.482, 4.906, 17.543], [4.035, 3.365, 14.41], [9.826, 3.177, 18.356], [1.642, 1.281, 19.968], [6.697, 6.51, 18.127], [8.267, 6.538, 21.807], [0.294, 6.537, 21.996], [5.868, 4.787, 23.814], [7.31, 3.648, 14.65], [9.403, 8.322, 20.06], [4.431, 4.787, 22.285], [5.866, 1.287, 23.816], [3.013, 3.033, 21.802], [3.059, 1.289, 23.765], [4.214, 4.639, 20.127], [8.264, 3.041, 21.806], [1.737, 4.761, 19.338], [5.546, 10.039, 21.997], [1.438, 10.051, 18.036], [4.403, 10.135, 18.247], [3.61, 1.196, 15.657], [2.714, 6.487, 19.729], [2.406, 7.25, 14.589], [3.54, 1.543, 13.625], [7.014, 6.6, 10.84], [5.649, 4.586, 14.621], [2.674, 9.616, 16.055], [0.274, 8.238, 18.114], [1.635, 6.864, 17.35], [9.627, 1.381, 16.353], [3.276, 3.063, 16.377], [4.458, 2.824, 18.104], [8.353, 3.011, 16.257], [6.928, 4.78, 20.008], [4.768, 6.25, 14.32], [4.87, 8.489, 14.131], [2.174, 4.706, 16.262], [3.886, 2.451, 11.899], [6.996, 1.296, 16.359]]}, "structure_after_r2SCAN": {"cell_angstrom": [10.5, 10.5, 29.0], "elements": "O O O Si O O Si Si O O O O O O Si O O Si Si O O O Si O O Si Si Si Si O O O Si Si O O O O O O O O O Si O Si O O O O O O Si Si Si O Si O Si O Si O O Si O Si Si O O O O O O O Hf O O O Hf O O O Hf O O O O Hf Hf Hf O Hf Hf Hf O Hf Hf O Hf O Hf Hf O O O Hf Hf O O O O O Hf O O O Hf O O O Hf Hf O Hf O Hf Hf O O O O O O O O O Hf O O O O O O O O O O Sn O Sn O Sn Ag Sn O O Sn O Sn O O Ag O O O", "tags": "001010111011001110000110000011110101011110001100110011000111111100001100212122211211121222112121112111212212211112122212222121111112221122221212111111111111111111111", "positions_angstrom": [[1.993, 1.491, 8.777], [4.124, 2.274, 7.38], [1.825, 7.94, 19.621], [9.264, 4.665, 5.856], [9.593, 0.049, 12.847], [5.684, 2.677, 5.348], [4.805, 9.659, 9.356], [3.635, 3.856, 11.124], [8.426, 0.584, 10.385], [8.797, 4.752, 7.41], [0.955, 9.044, 13.678], [0.946, 5.862, 9.758], [2.145, 7.383, 7.84], [10.11, 0.345, 8.532], [6.436, 5.083, 10.661], [1.329, 10.359, 11.401], [3.524, 3.59, 9.546], [0.971, 0.713, 7.769], [4.201, 2.12, 5.774], [4.209, 0.537, 5.412], [8.827, 8.846, 5.865], [4.67, 10.424, 12.934], [8.744, 10.135, 9.122], [0.707, 1.694, 6.487], [6.186, 9.282, 5.845], [2.077, 8.446, 6.607], [9.853, 7.606, 6.175], [4.667, 9.713, 6.233], [5.918, 10.441, 11.894], [2.704, 8.182, 11.967], [7.421, 4.203, 11.606], [6.64, 4.636, 9.101], [0.854, 7.152, 8.805], [8.906, 3.688, 11.194], [7.365, 2.613, 7.479], [4.947, 4.844, 11.242], [4.688, 10.034, 7.821], [3.297, 9.423, 9.819], [0.822, 6.613, 12.493], [0.898, 8.378, 9.879], [6.623, 8.958, 11.831], [10.065, 7.369, 7.801], [2.804, 2.816, 5.201], [7.881, 3.848, 8.397], [5.458, 0.273, 10.362], [8.583, 0.945, 11.952], [1.689, 9.894, 7.212], [1.978, 3.761, 7.478], [10.073, 4.693, 11.552], [8.426, 8.654, 9.823], [3.549, 8.567, 5.932], [7.71, 10.076, 7.868], [2.067, 9.075, 10.756], [0.952, 5.468, 11.357], [2.926, 2.761, 8.347], [8.186, 3.61, 5.182], [1.425, 3.113, 6.093], [5.757, 8.349, 9.45], [0.729, 10.46, 12.916], [1.556, 1.159, 13.6], [7.009, 8.132, 10.46], [9.228, 2.396, 12.07], [7.055, 0.924, 12.506], [1.766, 7.701, 13.235], [9.304, 6.249, 5.439], [7.235, 2.443, 5.857], [7.643, 9.903, 6.258], [7.726, 0.898, 5.566], [8.853, 3.36, 9.6], [2.307, 4.632, 11.64], [0.268, 4.088, 5.522], [0.856, 7.983, 5.624], [8.505, 4.577, 23.665], [7.052, 8.059, 19.844], [1.961, 2.825, 23.289], [4.274, 6.212, 18.18], [8.503, 1.078, 23.661], [0.49, 9.826, 21.904], [9.876, 8.075, 22.19], [4.342, 1.087, 20.067], [7.138, 1.063, 19.458], [0.488, 2.827, 21.902], [8.658, 9.996, 16.429], [9.905, 6.183, 18.162], [9.563, 4.61, 20.155], [3.212, 9.832, 21.706], [4.336, 8.089, 19.995], [1.962, 9.826, 23.291], [1.962, 6.324, 23.285], [7.212, 6.325, 23.293], [9.907, 4.16, 15.998], [3.1, 2.705, 19.579], [4.628, 8.077, 22.188], [3.034, 9.838, 19.561], [3.256, 8.078, 23.657], [5.927, 0.925, 17.936], [8.364, 6.284, 19.56], [9.846, 8.451, 16.377], [7.209, 2.825, 23.29], [9.464, 10.163, 18.205], [5.766, 4.614, 18.418], [0.418, 1.133, 18.386], [0.813, 1.076, 23.717], [1.98, 2.45, 17.684], [3.256, 4.575, 23.656], [9.876, 1.076, 22.19], [8.168, 9.722, 19.686], [6.065, 8.079, 23.718], [5.738, 2.824, 21.9], [4.785, 7.889, 16.376], [9.649, 1.168, 20.096], [7.294, 3.221, 17.787], [3.558, 6.307, 16.047], [3.214, 6.327, 21.702], [7.05, 9.481, 17.712], [5.74, 6.327, 21.903], [4.623, 1.075, 22.19], [0.815, 4.578, 23.715], [4.999, 4.579, 16.387], [8.464, 9.826, 21.706], [7.211, 9.826, 23.29], [9.874, 4.576, 22.19], [8.506, 8.076, 23.663], [5.597, 7.985, 18.293], [0.815, 8.073, 23.716], [8.455, 2.967, 19.623], [0.66, 4.661, 17.421], [4.229, 3.204, 14.328], [9.956, 2.946, 18.24], [1.832, 1.08, 19.841], [6.864, 6.301, 18.036], [8.462, 6.326, 21.707], [0.49, 6.325, 21.896], [6.064, 4.576, 23.714], [7.465, 3.504, 14.587], [9.607, 8.132, 19.897], [4.627, 4.575, 22.186], [6.062, 1.075, 23.716], [3.209, 2.821, 21.702], [3.255, 1.077, 23.665], [4.391, 4.438, 20.023], [8.46, 2.829, 21.706], [1.916, 4.563, 19.246], [5.742, 9.827, 21.897], [1.553, 9.817, 17.973], [4.526, 9.928, 18.144], [3.613, 1.055, 15.518], [2.907, 6.262, 19.648], [2.549, 7.219, 14.528], [3.522, 1.48, 13.52], [7.017, 6.578, 10.831], [5.816, 4.454, 14.532], [2.867, 9.465, 16.002], [0.428, 7.991, 18.037], [1.787, 6.658, 17.231], [9.761, 1.158, 16.173], [3.443, 2.903, 16.286], [4.602, 2.619, 17.988], [8.502, 2.788, 16.166], [7.103, 4.574, 19.91], [4.93, 6.117, 14.226], [4.938, 8.434, 14.123], [2.34, 4.532, 16.118], [3.806, 2.422, 11.809], [7.121, 1.092, 16.285]]}, "run_times": ["melt and quench of 2 cells with the learned potential PET-MAD, 64 runs (165 atoms): 2,189 to 5,012 s each on 4 vCPUs (AMD EPYC, Intel Xeon).", "r²SCAN relaxation, 127 runs (165 atoms): 136 to 1,533 s each on 16 vCPUs (AMD EPYC, Intel Xeon).", "HSE06 single point, 4 runs (165 atoms): 758 to 1,166 s each on 16 vCPUs (Intel Xeon)."]}